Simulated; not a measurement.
{"formula": "RbMoO3(IO3)", "space_group": "Pna2_1", "property": "point defect", "of": {"defect": "Ta on Mo's site"}, "method": {"name": "HSE06 supercell at one k-point, with the atoms held where r²SCAN left them after a search in PBEsol, and corrected for its size", "program": "VASP 6.6.1, with our DFT code for the band gap and the permittivities, and pydefect 0.10.1 for the correction", "known_error": "Only two deep acceptors' levels were checked, which were 0.06 and 0.13 eV deeper than measured; it binds localised holes less deeply than our study in r²SCAN, by up to 2 eV in the widest gaps."}, "notes": ["Charges from +1 to −1 were calculated, in a supercell of 72 atoms whose images lie 10.7 Å apart. There, at one mean-value k-point, away from Γ, VASP relaxed nine defect structures with PBEsol, and then, with r²SCAN, the best at each charge that the defect held. A relaxation stops, often at its first step in the second functional, once it is predicted to gain under 4 meV more in the first or 8 meV in the second, and that gain is counted. One that runs out of steps may have up to 50 meV left. The size correction (after Kumagai and Oba) uses a static permittivity of 9 to 22 by axis.", "Where Ta has a partly filled d or f shell, its levels are less sure, since its structures and spins come from semilocal functionals, and a hybrid too can misplace such a shell.", "This Ta has no valence electron left to give once the defect's charge is −1, so at +1 the further holes are on the host's atoms. Only the nearest neighbours are listed, so longer bonds may be left out.", "In such a compound of Mo, HSE06's gap may be too wide as well as too narrow, and the levels' depths err with it.", "Spin–orbit coupling is left out, though it is strong in the 5d shell of Ta, so any level or spin that involves that shell is less sure.", "The remaining notes are on the crystal's structure and ground state.", "The gap in r²SCAN is typically 20 to 30% too narrow, by our tests."], "caution": "Some of these results are doubtful; see the notes after them.", "values": {"host_band_gap_eV": 3.76, "stable_charges": [1, -1], "transition_levels": [{"charges": "+1/-1", "above_valence_band_eV": 1.27, "below_conduction_band_eV": 2.48}]}, "structure": {"cell": {"a": 7.744, "b": 10.315, "c": 7.38}, "sites": [["Rb", "4a", 0.0198, 0.1193, 0], ["Mo", "4a", 0.0073, 0.4697, 0.2326], ["I", "4a", 0.2219, 0.7407, 0.0678], ["O", "4a", 0.0611, 0.5183, 0.9744], ["O", "4a", 0.0717, 0.1556, 0.5623], ["O", "4a", 0.1319, 0.6516, 0.6687], ["O", "4a", 0.1359, 0.6596, 0.2705], ["O", "4a", 0.2016, 0.3916, 0.2653], ["O", "4a", 0.2193, 0.39, 0.684]], "relaxed_in": "r²SCAN", "starting_structure": "a measured one from the Crystallography Open Database"}, "ground_state": {"method": "r²SCAN", "program": "our DFT code", "energy_above_hull_meV_per_atom": 0, "magnetic_order": "none"}, "notes_on_the_results": {"notes": ["VASP then ran HSE06 on four of the defect's structures and on the perfect cell, with the atoms held. Those are the states that were stable in r²SCAN or might become so, with any other spin that lay lowest in PBEsol but that neither of the two could hold, and the hybrid hasn't tested any other charge. The valence-band top is the perfect cell's highest level, moved by r²SCAN's step from its k-point to the true top, and the gap of 3.8 eV is HSE06's by our DFT code. These values leave out spin–orbit coupling, which hardly changes the ground state's gap.", "As the Fermi level rises through the gap, the defect's charge goes from +1 to −1. (+1/−1) lies 1.27 eV above the valence-band top and 2.48 eV below the conduction-band bottom. It takes more than one electron at once (negative U), and there the charge 0 lies 0.12 eV higher.", "Counting from the valence-band top, the study from r²SCAN's energies, in the same gap, has (+1/0) unsettled at 1.17 eV; (0/−1) at 1.47 eV. That study's energy at a charge of 0 isn't plain r²SCAN's, whose self-interaction tends to spread a carrier. The trapped hole's energy is taken from its orbital, as calculated in the same structure without that carrier.", "At a charge of −1, it has 4 O at 1.78 to 2.05 Å, where Mo had 4 O at 1.72 to 2.01 Å. At a charge of +1, it has 5 O at 1.77 to 2.15 Å, where Mo had 5 O at 1.72 to 2.30 Å, and 3 O atoms have moved 0.7 to 0.9 Å off their sites.", "At a charge of 0, HSE06 leaves a force of 1.4 eV/Å, net of any in the perfect cell, on an atom of a localised state that misses being stable by 0.12 eV, so that state might gain up to some tenths of an eV by relaxing. With self-interaction taken out, the study in r²SCAN traps a hole 1.47 eV from the valence-band top, at a charge of 0. Methods can differ by half an eV or more on such a carrier, even on one structure."]}, "run_times": {"this_property": ["Our DFT code, r²SCAN single point (36 atoms, 3×3×3 k-mesh): 49 s on 4 vCPUs (Intel Xeon).", "Our DFT code, HSE06 single point with band energies (36 atoms, 3×3×3 k-mesh, bands at 2 k-points): 3.5 min on 32 vCPUs (Intel Xeon).", "Our DFT code, r²SCAN single point with band energies (36 atoms, 32 k-points, bands at 4 k-points): 21 s on 16 vCPUs (Intel Xeon).", "Our DFT code, r²SCAN DFPT Γ-point phonons, permittivity and Born charges with their ground state (36 atoms, 36 k-points, further k-points of its own for the field's response): 7.3 min on 16 vCPUs (Intel Xeon).", "pydefect, finite-size charge corrections, 18 runs: 2 to 3 s each on 4 vCPUs, summing to 38 s.", "Its runs, timed or not, include those on the perfect crystal, and the semilocal search for the defect's structures."]}}